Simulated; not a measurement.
{"material": "amorphous Si₅₃Ca₂₃B₁₆Y₈ oxynitride with 39% N", "nominal_atomic_percent": {"B": 6.72, "Ca": 9.66, "N": 22.62, "O": 35.38, "Si": 22.26, "Y": 3.36}, "how_its_cells_were_made": "The learned potential PET-MAD-S 1.6 cooled 6 melts of about 100 atoms (starting temperature 4200 to 4400 K) at 120 K/ps, with its pressure corrected to DFT's, to 45% of their starting temperature, and then to 300 K in a few ps. VASP, in r²SCAN+rVV10 without spin, then relaxed each glass's atoms and volume at 0 K. Springs kept the hot anions from pairing. So fast a quench leaves more disorder than a real glass has, and the composition may really crystallise or unmix.", "cell": "Number 3 of 6. One cell's values scatter about the glass's.", "atoms_in_the_cell": {"B": 6, "Ca": 10, "N": 23, "O": 35, "Si": 23, "Y": 3}, "structure": {"method": "A learned potential's quench, last relaxed in r²SCAN+rVV10 by our DFT code.", "cubic_cell_side_angstrom": 10.763, "positions_angstrom": {"B": [[7.85, 8.92, 2.39], [8.51, 5.85, 6.06], [1.72, 3.55, 2.42], [7.45, 10.47, 0.45], [7.84, 3.59, 7.42], [8.31, 4.24, 4.33]], "Ca": [[4.66, 6.75, 6.11], [2.26, 9.09, 5.77], [5.54, 4.14, 8.81], [9.62, 1.52, 2.83], [1.34, 7.96, 9.46], [0.23, 3.64, 5.17], [6.13, 7.57, 10.11], [2.07, 0.14, 2.19], [0.28, 0.36, 8.76], [9.46, 5.64, 8.52]], "N": [[3.87, 8.26, 9.87], [3.34, 7.67, 4.22], [0.08, 7.48, 4.47], [2.17, 5.63, 8.47], [0.76, 2.66, 1.82], [7.69, 0.54, 10.06], [4.56, 2.38, 5.22], [7.98, 9.15, 0.86], [5.6, 4.27, 1.85], [8.82, 5.59, 4.67], [6.89, 2.63, 6.95], [6.82, 4.05, 4.4], [6.54, 0.44, 1.35], [1.7, 3.39, 9.68], [8.9, 7.18, 6.64], [4.93, 8.49, 1.81], [10.15, 9.6, 5.47], [8.02, 4.88, 6.92], [9.79, 7.08, 10.37], [8.86, 8.22, 3.15], [10.36, 6.0, 2.24], [6.8, 9.52, 3.24], [7.82, 3.0, 0.64]], "O": [[9.11, 3.3, 3.91], [6.33, 7.14, 7.76], [1.7, 0.94, 10.73], [8.06, 8.65, 8.91], [7.66, 5.43, 2.18], [10.57, 1.48, 5.09], [2.18, 8.55, 1.32], [4.86, 4.4, 6.47], [8.16, 0.44, 4.87], [9.26, 0.58, 7.34], [4.0, 10.49, 0.79], [5.59, 10.73, 5.4], [9.84, 4.53, 10.6], [2.99, 3.55, 1.74], [2.5, 10.21, 8.55], [5.46, 2.35, 10.27], [4.04, 2.49, 8.01], [5.72, 6.47, 3.73], [1.63, 4.39, 3.48], [2.2, 3.53, 6.59], [7.27, 9.27, 6.36], [3.88, 8.49, 7.11], [10.37, 9.58, 10.0], [10.21, 2.02, 10.26], [10.73, 4.14, 7.44], [3.76, 6.13, 2.07], [2.82, 0.32, 5.05], [1.36, 5.79, 0.38], [0.66, 8.03, 7.27], [5.09, 10.4, 8.63], [4.48, 0.4, 3.13], [6.8, 5.37, 10.33], [8.39, 3.31, 8.75], [0.03, 10.19, 2.87], [3.88, 4.95, 10.54]], "Si": [[9.15, 8.62, 10.32], [9.54, 6.66, 3.51], [6.75, 1.68, 0.2], [9.6, 0.43, 5.77], [4.3, 0.75, 4.73], [3.76, 3.09, 6.56], [6.36, 5.09, 3.17], [4.07, 4.67, 1.39], [3.88, 9.28, 8.49], [10.2, 9.06, 3.83], [7.04, 4.53, 0.91], [4.47, 7.37, 3.05], [9.05, 3.15, 10.22], [0.96, 2.37, 0.16], [3.63, 8.86, 0.66], [5.42, 10.2, 2.18], [2.31, 5.0, 10.01], [5.99, 3.3, 5.66], [7.61, 8.02, 7.42], [6.98, 10.06, 4.86], [10.33, 8.02, 6.12], [10.41, 5.91, 0.61], [1.46, 4.17, 7.99]], "Y": [[7.08, 0.5, 7.92], [3.66, 1.14, 9.69], [1.7, 6.66, 2.86]]}}, "density": {"method": "The volume that VASP's r²SCAN+rVV10 gave after the learned potential's quench.", "known_error": "It was 4% from the measured density (root mean square) in 45 oxide glasses and dense films.", "g_per_cm3": 3.01}, "thermal_conductivity": {"method": "Calculated by the harmonic theory of Allen and Feldman, in r²SCAN+rVV10 without spin, by our plane-wave PAW DFT code. That relaxed the cell's atoms again at its volume, to 0.003 eV/Å, and found its force constants by perturbation theory, at 500 eV and Γ. They were interpolated to 4×4×4 wavevectors, with the long-ranged forces of the Born charges. A mode's diffusivity sums its couplings to the others by the heat flux, and we gave that sum's delta function a Gaussian's standard deviation of 1.5 meV, which is four spacings of the lower half of the modes. The modes have Bose–Einstein statistics, and the structure is frozen at every temperature. Anharmonicity, the long free paths of sound waves, any electrons' heat and a film's interfaces are left out.", "known_error": "It usually reads low, and it failed its check on films. For about 55 bulk oxide glasses at room temperature, it gave a median 0.8 of the measured value, and 0.65 to 1.1 for eight in ten. About a quarter of those were measured as diffusivities, which we multiplied by our own heat capacities. For 19 oxide and nitride films the median was 0.8 too, but that range was 0.5 to 1.6, and it predicted the changes between one laboratory's films no better than assuming none. In–Zn and In–Ga–Zn oxides read 0.45 to 0.75, and no oxide of Hf or Zr could be checked. Other temperatures are nearly unchecked, and the cold values can be much lower still, as Si₃N₄'s was at 100 K.", "cautions": ["Some of these results are doubtful; see the notes after them."], "at_300_k_w_per_m_k": 0.878, "along_x_y_and_z_at_300_k_w_per_m_k": [0.896, 0.808, 0.93], "by_temperature_w_per_m_k": {"100 K": 0.447, "150 K": 0.617, "200 K": 0.733, "250 K": 0.817, "300 K": 0.878, "400 K": 0.961, "500 K": 1.01, "600 K": 1.04}, "notes_on_the_results": {"cautions": ["In this cell, some interpolated modes away from Γ are imaginary, and are left out.", "In this cell, halving or doubling the Gaussian changes the value at 100 K by 14%."]}}, "dielectric_response": {"method": "Perturbation theory in r²SCAN+rVV10 by our DFT code, on a shifted 2×2×2 mesh, with the ions' part from the harmonic modes at Γ. One soft mode can dominate that part in a cell.", "known_error": "These weren't themselves checked against measurements. In 356 oxide cells both constants were a median 2% above those of a method in VASP, whose static constant erred by about 25% against measured oxides. That one was 1.6 to 1.8 times too high for five of nine films with much La or Zr, and only 0.4 to 0.6 of the four highest measured constants, those of Nb₂O₅, SrTa₂O₆, LaLuO₃ and a bismuth borate.", "electronic_dielectric_constant": 3.25, "static_dielectric_constant": 11.9, "mean_born_charges_e": {"B": 2.01, "Ca": 2.43, "N": -2.22, "O": -1.94, "Si": 3.11, "Y": 3.66}}, "run_times": ["r²SCAN+rVV10 relaxation, perturbation theory with a field and Allen–Feldman sums in our DFT code (100 atoms): 447 s on 16 vCPUs (AMD EPYC)."]}